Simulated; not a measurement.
{"formula": "Ba3Ga2Ge2", "space_group": "C2/m", "property": "Bader charges", "method": {"name": "r²SCAN, with Bader's analysis of the density", "program": "our DFT code", "known_error": "In our tests on over 100 crystals, our DFT code's and VASP's mean charges of an element differed by 0.01 e in the median, and by about 0.3 e at most, in perchlorates, where our DFT code's match a calculation with all the electrons."}, "notes": ["Sites are numbered by element in the order of the structure's list, and are given only where an element's atoms differ by 0.05 e or more.", "A Bader charge is not an oxidation state: in a salt it's usually smaller, and in an alloy it also counts how the atoms share the space.", "Our own script averages the atoms' charges, and gives any maximum of the density on a bond between two like atoms of a non-metal or metalloid to those atoms.", "Electrons between the atoms, as in an electride, count as an atom's unless the density has a maximum there."], "caution": "The crystal's structure or ground state is in some doubt; see the notes after the results.", "structure": {"cell": {"a": 12.422, "b": 4.785, "c": 8.187, "beta": 115.17}, "sites": [["Ba", "2a", 0, 0, 0], ["Ba", "4i", 0.177, 0, 0.6129], ["Ga", "4i", 0.2972, 0, 0.0738], ["Ge", "4i", 0.4965, 0, 0.6621]], "relaxed_in": "r²SCAN", "starting_structure": "a calculated one from the Alexandria database"}, "values": {"mean_charges_e": {"Ba": 1.18, "Ga": -0.59, "Ge": -1.18}, "charges_of_unlike_sites_e": {"Ba1": 1.25, "Ba2": 1.14}, "mean_basin_volumes_Å3": {"Ba": 30.5, "Ga": 28.9, "Ge": 35.4}}, "ground_state": {"method": "r²SCAN", "program": "our DFT code", "energy_above_hull_meV_per_atom": 84, "magnetic_order": "none"}, "notes_on_the_results": {"notes": ["The remaining notes are on the crystal's structure and ground state.", "The crystal lies 84 meV per atom above another structure of this formula, one built by analogy with a form of Ba₃Al₂Ge₂, in space group Immm."]}, "run_times": {"this_property": ["Our DFT code, r²SCAN single point with Bader charges (7 atoms, 450 k-points): 20 s on 16 vCPUs (Intel Xeon)."]}}